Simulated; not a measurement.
{"formula": "Rb4Nd3ErO8", "space_group": "R-3m", "property": "band gap", "method": {"name": "HSE06, without phonons or spin–orbit coupling", "program": "our DFT code", "known_error": "In our tests on crystals other than halides to which it gave 4 to 6 eV, HSE06 missed 14 measured band gaps by 0.4 eV on average, nearly always too narrow, and 28 edges of absorption by as much, either way."}, "notes": ["Whether the gap is direct is left open, since the calculated cell is nearly 4 copies of a smaller one, whose bands it folds together.", "Real 4f levels can lie within the gap, and absorb light below it.", "The remaining notes are on the crystal's structure and ground state.", "Nd and Er are calculated as trivalent, with their 4f electrons held in the core, so those moments and levels are left out. Their PAW files are pslibrary's, regenerated with an added f projector that was set by agreement with VASP."], "structure": {"cell": {"a": 7.189, "c": 19.635}, "sites": [["Rb", "3a", 0, 0, 0], ["Rb", "9e", 0.5, 0, 0], ["Nd", "9d", 0.5, 0, 0.5], ["Er", "3b", 0, 0, 0.5], ["O", "6c", 0, 0, 0.2278], ["O", "18h", 0.1606, 0.8394, 0.5597]], "relaxed_in": "r²SCAN", "starting_structure": "a calculated one from the Alexandria database"}, "values": {"band_gap_eV": 4.81, "gap_type": null, "least_direct_gap_eV": null}, "ground_state": {"method": "r²SCAN", "program": "our DFT code", "energy_above_hull_meV_per_atom": 11, "band_gap_eV": 3.82, "magnetic_order_without_4f_moments": "none"}, "run_times": {"this_property": ["Our DFT code, HSE06 single point with band energies (16 atoms, 25 k-points, bands at 3 k-points): 54 s on 16 vCPUs (AMD EPYC)."]}}